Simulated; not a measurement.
{"formula": "FeCr2TiO6", "space_group": "P1", "property": "band gap", "method": {"name": "HSE06, without phonons or spin–orbit coupling", "program": "dft", "known_error": "In our tests on 44 magnetic insulators of 3d metals, HSE06 missed the measured gap, mostly an edge of absorption, by 0.7 eV on average, and was usually too wide."}, "notes": ["The least direct gap is taken within one spin.", "Coordinates of k are in the reciprocal axes of the conventional cell.", "The remaining notes are on the crystal's structure and ground state.", "r²SCAN+U can choose the wrong magnetic order, or give one to a crystal that really has none.", "With a U, an order of the d orbitals can distort a crystal far more than it really does."], "caution": "The crystal's structure or ground state is in some doubt; see the notes after the results.", "structure": {"cell": {"a": 5.038, "b": 5.055, "c": 5.404, "alpha": 62.57, "beta": 62.73, "gamma": 60.21}, "sites": [["Fe", "1a", 0, 0, 0], ["Cr", "1a", 0.2956, 0.2964, 0.1195], ["Cr", "1a", 0.7942, 0.7945, 0.6225], ["Ti", "1a", 0.4947, 0.4991, 0.5145], ["O", "1a", 0.0928, 0.4162, 0.8236], ["O", "1a", 0.2013, 0.8897, 0.3395], ["O", "1a", 0.417, 0.6742, 0.8289], ["O", "1a", 0.5688, 0.2026, 0.3475], ["O", "1a", 0.678, 0.0886, 0.829], ["O", "1a", 0.8884, 0.5675, 0.3465]], "relaxed_in": "r²SCAN+U (U = 2.5 eV on Fe, 1 eV on Cr and 1.4 eV on Ti)", "starting_structure": "a calculated one from the Alexandria database"}, "values": {"band_gap_eV": 2.14, "gap_type": "between opposite spins", "valence_top_at": "zone-boundary point k = (0.5, 0, 0.5)", "conduction_bottom_at": "zone-boundary point k = (0.5, 0, 0.5)", "least_direct_gap_eV": 2.19, "least_direct_gap_at": "zone-boundary point k = (0.5, 0, 0.5)", "sizes_of_the_largest_moments_within_atomic_spheres_μB": {"Fe": 3.35, "Cr": 2.48}}, "ground_state": {"method": "r²SCAN+U", "program": "dft", "energy_above_hull_meV_per_atom": 48, "band_gap_eV": 1.53, "magnetic_order": "ferrimagnetic"}, "notes_on_the_results": {"notes": ["The valence top is in the majority spin, and the conduction bottom in the other.", "The remaining notes are on the crystal's structure and ground state.", "The crystal's structure is within 0.1 Å of space group R3.", "The crystal's relaxation began in space group R3 with 10 atoms in the primitive cell, and didn't keep that symmetry."]}, "run_times": {"this_property": ["HSE06 single point with band energies (10 atoms, 4×4×4 k-mesh, bands at 5 k-points, spin-polarised): 56 s on 16 vCPUs (AMD EPYC)."]}}